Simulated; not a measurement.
{"formula": "LaCl2F", "space_group": "C2/c", "property": "spin–orbit splittings at the band edges", "method": {"name": "r²SCAN with spin–orbit coupling", "program": "dft", "known_error": "In our tests on 11 semiconductors with no atom heavier than tellurium, r²SCAN's split-off energies were typically 5% under the measured ones (in Carrier and Wei, arXiv:cond-mat/0403409), while its gaps are usually too narrow, and its spin splittings have had only one test against measurement (Sakano et al., arXiv:1205.3005)."}, "notes": ["The bands, and so the gap, were made self-consistent with spin–orbit coupling, with no atom moved.", "The crystal has an inversion, which with time reversal keeps every level twofold, so no band's spins are split.", "Coordinates of k are in the reciprocal axes of the conventional cell.", "The remaining notes are on the crystal's structure and ground state.", "The gap of a halide in r²SCAN is typically 25 to 35% too narrow, by our tests."], "values": {"r²SCAN_gap_without_the_coupling_eV": 4.86, "r²SCAN_gap_with_the_coupling_eV": 4.81, "valence_top_at": "near k = (0.42, 0, −0.05)", "conduction_bottom_at": "Γ", "valence_spin_splitting_meV": 0, "valence_spin_splitting_coefficient_α_eV_Å": 0, "conduction_spin_splitting_meV": 0, "conduction_spin_splitting_coefficient_α_eV_Å": 0}, "structure": {"cell": {"a": 9.294, "b": 6.12, "c": 7.2, "beta": 109.76}, "sites": [["La", "4e", 0, 0.2336, 0.25], ["Cl", "8f", 0.1903, 0.4713, 0.6072], ["F", "4a", 0, 0, 0]], "relaxed_in": "r²SCAN", "starting_structure": "a calculated one, made by putting other elements into a structure from the Materials Project or the Crystallography Open Database and relaxing it with the learned potential PET-OMat"}, "ground_state": {"method": "r²SCAN", "program": "dft", "energy_above_hull_meV_per_atom": 20, "magnetic_order": "none"}, "notes_on_the_results": {"notes": ["Without the coupling, neither edge is a threefold level that lies clear of the other bands, so no split-off energy is given."]}, "run_times": {"this_property": ["r²SCAN+SOC single point with band energies (8 atoms, 48 k-points, with a search for the band edges over many further k-points): 8 s on 16 vCPUs (AMD EPYC)."]}}